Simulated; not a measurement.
{"subject": "A step of wet etching: the Si–H bond of Si(SiH₃)(NH₂)(OH)–H, attacked in water by F⁻, with 3 further water molecules", "context": "The cluster is a free molecule that stands for one site of silicon with nitrogen, with no lattice to hold it. The etchant is met in ammonium fluoride and buffered HF. Clusters and etchants are crossed systematically, so this needn't be a workable etch, and one step's rate isn't a film's etch rate.", "cluster_smiles": "N[Si:1](O)([SiH3])[H:2]", "etchant_smiles": "[F-:3]", "numbered_atoms": "1 is the centre, 2 leaves it, and 3 or an atom like it attacks. Protons on N, O, S and halogens are free to move, so the names are of the starting forms.", "total_charge": -1, "method": {"search": "A learned potential (OrbMol-v2), with a correction for the solvent that we fitted to DFT, searched at random for the complexes, intermediates and saddles, with protons passing directly or by way of the other molecules. It kept only paths on which the named etchant breaks the named bond, though a water may bind the centre too, and which leave the cluster's other bonds whole. So an attack by another of the molecules, on another bond or on a capping group may be faster. Most of that search ran on a quicker network that we taught to copy the potential, which then refined the lowest. All structures are closed shells, so no path by way of radicals, or of the solid's own electrons and holes, was searched.", "structures_and_vibrations": "B3LYP-D4 in PySCF, in a C-PCM continuum of water with SMD's radii (but at least 2 Å for metals), then converged the lowest candidates, followed each saddle downhill to both its ends by relaxations in short steps, and gave the vibrations, by differences of its forces. Its basis is def2-SVP on H to F, and def2-TZVP on heavier atoms without the main groups' f functions, with diffuse functions on N, chalcogens and halogens. Every structure, vibration and energy here is from DFT or beyond. ", "energies": "Final energies are single points by PySCF, in the def2-TZVPD basis with density fitting, in SMD's continuum of water at 25 °C, with SMD18's radii for Br and I and at least 2 Å for each metal. Elements past Kr have def2's scalar-relativistic core potentials, and there is no other relativity, no spin–orbit coupling and no counterpoise correction. The second continuum is C-PCM, with 1.2 times the van der Waals radii (1.32 Å for H, and at least 2.4 Å for metals) and no surface tensions. The values in a vacuum are on the same structures. There most ions with two or more negative charges don't bind their last electrons, which only the basis holds in. CCSD(T) is a composite estimate of its basis limit in a vacuum, with ωB97M-V's solvation energy added: Hartree–Fock in quadruple zeta, MP2's correlation extrapolated from triple and quadruple zeta (both by PySCF), and Psi4's DLPNO-CCSD(T) less its local MP2 in triple zeta, with its normal cut-offs, but for a tight one on pairs and looser ones on triples. The bases are jun-cc-pV(n+d)Z for H, B to F and Al to Cl, cc-pwCVnZ for the d block, and aug-cc-pwCVnZ less its highest diffuse shell for the heavier p block, with core potentials from Cu on. The d block's outer cores and the heavier p block's d shells are correlated, and other cores are frozen. On 14 small reactions of ours, the local approximation was 0.014 eV (0.6% of their mean size) from canonical CCSD(T) on average, and at most 0.04 eV (3%), and bound every complex a little too weakly.", "charges_and_bond_orders": "Charges, Wiberg's bond orders (both in intrinsic atomic orbitals) and frontier levels are ωB97M-V's in SMD. Atoms are numbered by their lines in that point's own structure, and angles are in degrees.", "free_energies": "A free energy adds to each method's energy the zero-point and thermal terms of a rigid rotor and harmonic oscillator, with Grimme's free-rotor entropy for soft modes, at 1 mol/L. Each state is the lowest arrangement that was found for it, with no symmetry number or entropy of conformers, so values are for one bond. Changes of conformer and of hydrogen bonds, the moves of protons away from an intermediate's centre or within the reactants' and products' complexes, and a metal's uptake of water are all taken to be fast.", "barriers_and_rates": "The barrier is the largest rise in free energy along the path, from the separate reactants, their complex, or any intermediate that is reached before that rise's top. B3LYP-D4, with estimated thermal terms, judges which minima off the path are so reached. But where such a minimum seemed deep enough to raise the barrier, and its way in lay within about 30 kJ/mol of that top, ωB97M-V at 25 °C settles it for all methods. Every method's barrier is along the path that is lowest by ωB97M-V, which needn't be its own lowest. Rates are Eyring's, with no tunnelling or recrossing. The continuum is that of pure water at 25 °C at every temperature, which is a rough stand-in for a hot or concentrated bath, and its own entropy is counted in the energy. Bringing molecules together costs a gas's entropy here, so a barrier from the separate reactants probably grows too fast with temperature, by roughly 15 kJ/mol in 100 K, and these rates give no reliable activation energy."}, "known_errors": "These calculations missed their check against measurements, in every method. On 31 measured rates of molecules in water, ωB97M-V's barriers are 13 kJ/mol (17%) off on average, which is over a hundredfold in rate. It orders 49 of 53 clearly different pairs of molecules' rates rightly, but its differences are about as far off as the measured ones are large. Against 19 etch rates of Si, Ge and their compounds, each taken as one site's barrier, it's 27 kJ/mol (30%) off, and orders only 16 of 21 clear pairs rightly, so it doesn't predict selectivities. Its 22 activation energies are 30 kJ/mol (51%) too low on average. No molecule tested an oxidation, fluoride's attack on Si, or any bond of Si or Ge but Si–O, and nothing tested HfO₂, ZrO₂, a low-k film or any III–V compound but AlN. For Si–Si and Si–H bonds, ωB97M-V's barriers are 4 kJ/mol (5%) off on average against five etch rates of silicon, in baths with no oxidant. In our own tests, three new searches in place of the one, with an earlier and less thorough way of following them up, moved 102 barriers by 4 kJ/mol (6%) on average, 13 of them by over 10, and by at most 26. Converging and vibrating the structures again in a triple-zeta basis on every atom moved 21 smaller cases' barriers by 1.2 kJ/mol (1.4%) on average, and by at most 4. The forces leave out the grid's response. Adding it, on a finer grid, moved 34 structures' free energies by 0.3 kJ/mol on average (0.4% of a typical barrier), and by at most 3.", "separate_reactants": {"about": "The zero of every level is the cluster alone at 1 mol/L, and the etchant together with its waters at 1 mol/L, each in the continuum.", "cluster": {"centre": "Si2", "centre's_charge": 1.16, "centre's_neighbours": [{"atoms": "Si2–H7", "group": "H, which leaves", "length_ang": 1.481, "bond_order": 0.9, "charge": -0.18}, {"atoms": "Si2–N1", "group": "NH₂", "length_ang": 1.712, "bond_order": 0.89, "charge": -1.04, "hydrogen_bonds_accepted": 0, "angle_from_the_leaving_atom": 108}, {"atoms": "Si2–O3", "group": "OH", "length_ang": 1.674, "bond_order": 0.71, "charge": -0.92, "hydrogen_bonds_accepted": 0, "angle_from_the_leaving_atom": 102}, {"atoms": "Si2–Si4", "group": "SiH₃", "length_ang": 2.35, "bond_order": 0.94, "charge": 0.32, "angle_from_the_leaving_atom": 114}], "highest_filled_eV": -9.771, "lowest_empty_eV": 0.969}, "etchant_with_its_waters": {"molecules": "F⁻ + 3 H₂O", "highest_filled_eV": -11.043, "imaginary_modes_counted_as_real_per_cm": ["44i"]}}, "mechanism": "associative: the centre takes a new group, and the bond breaks afterwards", "lowest_path_found": [{"point": "the reactants' complex", "molecules": "Si₂H₇NO + F⁻ + 3 H₂O", "free_energy_at_25_C_kJ_per_mol": {"ωB97M-V": 27.9, "PBE0-D3(BJ)": 21.6, "r²SCAN-D4": 18.0, "LC-ωPBE-D3(BJ)": 31.3, "CCSD(T)": 30.1, "ωB97M-V in C-PCM": 26.7}, "energy_without_thermal_terms_by_ωB97M-V_kJ_per_mol": -45.6, "centre": "Si2", "centre's_charge": 1.18, "centre's_neighbours": [{"atoms": "Si2–H5", "group": "H, which leaves", "length_ang": 1.49, "bond_order": 0.87, "charge": -0.2}, {"atoms": "Si2–N1", "group": "NH₂", "length_ang": 1.743, "bond_order": 0.78, "charge": -1.02, "hydrogen_bonds_accepted": 1, "angle_from_the_leaving_atom": 112}, {"atoms": "Si2–O3", "group": "OH", "length_ang": 1.639, "bond_order": 0.81, "charge": -0.95, "hydrogen_bonds_accepted": 0, "angle_from_the_leaving_atom": 104}, {"atoms": "Si2–Si4", "group": "SiH₃", "length_ang": 2.356, "bond_order": 0.93, "charge": 0.31, "angle_from_the_leaving_atom": 109}]}, {"point": "saddle 1", "what": "Between the two ends of its descents, Si2–F6 forms.", "unstable_mode_per_cm": "123i", "that_mode_mostly_changes": ["Si2–F6"], "free_energy_at_25_C_kJ_per_mol": {"ωB97M-V": 68.7, "PBE0-D3(BJ)": 70.6, "r²SCAN-D4": 67.6, "LC-ωPBE-D3(BJ)": 74.2, "CCSD(T)": 76.1, "ωB97M-V in C-PCM": 67.2}, "energy_without_thermal_terms_by_ωB97M-V_kJ_per_mol": 0.1, "centre": "Si2", "centre's_charge": 1.18, "centre's_neighbours": [{"atoms": "Si2–H5", "group": "H, which leaves", "length_ang": 1.499, "bond_order": 0.84, "charge": -0.23}, {"atoms": "Si2–N1", "group": "NH₂", "length_ang": 1.744, "bond_order": 0.79, "charge": -1.0, "hydrogen_bonds_accepted": 1, "angle_from_the_leaving_atom": 102}, {"atoms": "Si2–O3", "group": "OH", "length_ang": 1.673, "bond_order": 0.73, "charge": -0.93, "hydrogen_bonds_accepted": 0, "angle_from_the_leaving_atom": 101}, {"atoms": "Si2–Si4", "group": "SiH₃", "length_ang": 2.334, "bond_order": 0.93, "charge": 0.33, "angle_from_the_leaving_atom": 110}, {"atoms": "Si2–F6", "group": "F", "length_ang": 2.447, "bond_order": 0.11, "charge": -0.82, "hydrogen_bonds_accepted": 0, "angle_from_the_leaving_atom": 174}]}, {"point": "intermediate 1", "what": "an adduct", "molecules": "Si₂H₇NOF⁻ + 3 H₂O", "free_energy_at_25_C_kJ_per_mol": {"ωB97M-V": 33.9, "PBE0-D3(BJ)": 37.3, "r²SCAN-D4": 30.0, "LC-ωPBE-D3(BJ)": 42.9, "CCSD(T)": 37.3, "ωB97M-V in C-PCM": 29.8}, "energy_without_thermal_terms_by_ωB97M-V_kJ_per_mol": -45.6, "centre": "Si2", "centre's_charge": 1.21, "centre's_neighbours": [{"atoms": "Si2–H5", "group": "H, which leaves", "length_ang": 1.488, "bond_order": 0.86, "charge": -0.22}, {"atoms": "Si2–N1", "group": "NH₂", "length_ang": 1.768, "bond_order": 0.73, "charge": -0.99, "hydrogen_bonds_accepted": 1, "angle_from_the_leaving_atom": 119}, {"atoms": "Si2–O3", "group": "OH", "length_ang": 1.789, "bond_order": 0.55, "charge": -0.92, "hydrogen_bonds_accepted": 1, "angle_from_the_leaving_atom": 88}, {"atoms": "Si2–Si4", "group": "SiH₃", "length_ang": 2.359, "bond_order": 0.9, "charge": 0.29, "angle_from_the_leaving_atom": 121}, {"atoms": "Si2–F6", "group": "F", "length_ang": 1.842, "bond_order": 0.37, "charge": -0.66, "hydrogen_bonds_accepted": 1, "angle_from_the_leaving_atom": 86}]}, {"point": "saddle 2", "what": "Between the two ends of its descents, H19 moves from O8 to N1.", "unstable_mode_per_cm": "195i", "that_mode_mostly_changes": ["O8–H19", "N1–H19"], "free_energy_at_25_C_kJ_per_mol": {"ωB97M-V": 63.0, "PBE0-D3(BJ)": 59.8, "r²SCAN-D4": 50.0, "LC-ωPBE-D3(BJ)": 67.1, "CCSD(T)": 68.6, "ωB97M-V in C-PCM": 62.1}, "energy_without_thermal_terms_by_ωB97M-V_kJ_per_mol": -13.8, "centre": "Si2", "centre's_charge": 1.2, "centre's_neighbours": [{"atoms": "Si2–H5", "group": "H, which leaves", "length_ang": 1.482, "bond_order": 0.88, "charge": -0.2}, {"atoms": "Si2–N1", "group": "NH₃", "length_ang": 1.845, "bond_order": 0.61, "charge": -0.83, "hydrogen_bonds_accepted": 0, "angle_from_the_leaving_atom": 116}, {"atoms": "Si2–O3", "group": "OH", "length_ang": 1.768, "bond_order": 0.57, "charge": -0.92, "hydrogen_bonds_accepted": 1, "angle_from_the_leaving_atom": 89}, {"atoms": "Si2–Si4", "group": "SiH₃", "length_ang": 2.353, "bond_order": 0.93, "charge": 0.32, "angle_from_the_leaving_atom": 126}, {"atoms": "Si2–F6", "group": "F", "length_ang": 1.814, "bond_order": 0.39, "charge": -0.66, "hydrogen_bonds_accepted": 1, "angle_from_the_leaving_atom": 87}], "other_changing_bonds": [{"atoms": "N1–H19", "length_ang": 1.159, "bond_order": 0.58}, {"atoms": "O8–H19", "length_ang": 1.406, "bond_order": 0.28}]}, {"point": "intermediate 2", "what": "an adduct", "molecules": "Si₂H₈NOF + OH⁻ + 2 H₂O", "free_energy_at_25_C_kJ_per_mol": {"ωB97M-V": 31.3, "PBE0-D3(BJ)": 29.3, "r²SCAN-D4": 19.5, "LC-ωPBE-D3(BJ)": 36.2, "CCSD(T)": 36.9, "ωB97M-V in C-PCM": 26.3}, "energy_without_thermal_terms_by_ωB97M-V_kJ_per_mol": -42.0, "centre": "Si2", "centre's_charge": 1.26, "centre's_neighbours": [{"atoms": "Si2–H5", "group": "H, which leaves", "length_ang": 1.488, "bond_order": 0.84, "charge": -0.23}, {"atoms": "Si2–N1", "group": "NH₃", "length_ang": 2.074, "bond_order": 0.39, "charge": -0.78, "hydrogen_bonds_accepted": 0, "angle_from_the_leaving_atom": 84}, {"atoms": "Si2–O3", "group": "OH", "length_ang": 1.655, "bond_order": 0.77, "charge": -0.97, "hydrogen_bonds_accepted": 0, "angle_from_the_leaving_atom": 119}, {"atoms": "Si2–Si4", "group": "SiH₃", "length_ang": 2.361, "bond_order": 0.9, "charge": 0.27, "angle_from_the_leaving_atom": 121}, {"atoms": "Si2–F6", "group": "F", "length_ang": 1.737, "bond_order": 0.45, "charge": -0.67, "hydrogen_bonds_accepted": 0, "angle_from_the_leaving_atom": 92}]}, {"point": "saddle 3", "what": "Between the two ends of its descents, Si2–O8 forms.", "unstable_mode_per_cm": "130i", "that_mode_mostly_changes": ["Si2–O8"], "free_energy_at_25_C_kJ_per_mol": {"ωB97M-V": 63.4, "PBE0-D3(BJ)": 67.5, "r²SCAN-D4": 56.4, "LC-ωPBE-D3(BJ)": 71.3, "CCSD(T)": 74.1, "ωB97M-V in C-PCM": 60.6}, "energy_without_thermal_terms_by_ωB97M-V_kJ_per_mol": -10.3, "centre": "Si2", "centre's_charge": 1.26, "centre's_neighbours": [{"atoms": "Si2–H5", "group": "H, which leaves", "length_ang": 1.481, "bond_order": 0.82, "charge": -0.24}, {"atoms": "Si2–N1", "group": "NH₃", "length_ang": 2.042, "bond_order": 0.4, "charge": -0.77, "hydrogen_bonds_accepted": 0, "angle_from_the_leaving_atom": 85}, {"atoms": "Si2–O3", "group": "OH", "length_ang": 1.718, "bond_order": 0.63, "charge": -0.95, "hydrogen_bonds_accepted": 0, "angle_from_the_leaving_atom": 105}, {"atoms": "Si2–Si4", "group": "SiH₃", "length_ang": 2.35, "bond_order": 0.89, "charge": 0.27, "angle_from_the_leaving_atom": 147}, {"atoms": "Si2–F6", "group": "F", "length_ang": 1.742, "bond_order": 0.46, "charge": -0.66, "hydrogen_bonds_accepted": 0, "angle_from_the_leaving_atom": 92}, {"atoms": "Si2–O8", "group": "OH", "length_ang": 2.522, "bond_order": 0.16, "charge": -0.92, "hydrogen_bonds_accepted": 2, "angle_from_the_leaving_atom": 73}]}, {"point": "intermediate 3", "what": "an adduct", "molecules": "Si₂H₉NO₂F⁻ + 2 H₂O", "free_energy_at_25_C_kJ_per_mol": {"ωB97M-V": 18.7, "PBE0-D3(BJ)": 25.9, "r²SCAN-D4": 13.8, "LC-ωPBE-D3(BJ)": 30.1, "CCSD(T)": 25.8, "ωB97M-V in C-PCM": 14.0}, "energy_without_thermal_terms_by_ωB97M-V_kJ_per_mol": -62.1, "centre": "Si2", "centre's_charge": 1.31, "centre's_neighbours": [{"atoms": "Si2–H5", "group": "H, which leaves", "length_ang": 1.532, "bond_order": 0.76, "charge": -0.31}, {"atoms": "Si2–N1", "group": "NH₃", "length_ang": 2.052, "bond_order": 0.37, "charge": -0.75, "hydrogen_bonds_accepted": 0, "angle_from_the_leaving_atom": 85}, {"atoms": "Si2–O3", "group": "OH", "length_ang": 1.775, "bond_order": 0.53, "charge": -0.91, "hydrogen_bonds_accepted": 1, "angle_from_the_leaving_atom": 173}, {"atoms": "Si2–Si4", "group": "SiH₃", "length_ang": 2.43, "bond_order": 0.79, "charge": 0.17, "angle_from_the_leaving_atom": 94}, {"atoms": "Si2–F6", "group": "F", "length_ang": 1.772, "bond_order": 0.44, "charge": -0.68, "hydrogen_bonds_accepted": 0, "angle_from_the_leaving_atom": 90}, {"atoms": "Si2–O9", "group": "OH", "length_ang": 1.79, "bond_order": 0.53, "charge": -0.91, "hydrogen_bonds_accepted": 1, "angle_from_the_leaving_atom": 92}], "imaginary_modes_counted_as_real_per_cm": ["16i"]}, {"point": "saddle 4", "what": "Between the two ends of its descents, Si2–H5 breaks.", "unstable_mode_per_cm": "345i", "that_mode_mostly_changes": ["Si2–H5"], "free_energy_at_25_C_kJ_per_mol": {"ωB97M-V": 64.6, "PBE0-D3(BJ)": 65.9, "r²SCAN-D4": 52.0, "LC-ωPBE-D3(BJ)": 74.7, "CCSD(T)": 79.8, "ωB97M-V in C-PCM": 63.8}, "energy_without_thermal_terms_by_ωB97M-V_kJ_per_mol": -5.9, "centre": "Si2", "centre's_charge": 1.47, "centre's_neighbours": [{"atoms": "Si2–H5", "group": "H, which leaves", "length_ang": 2.239, "bond_order": 0.2, "charge": -0.44}, {"atoms": "Si2–N1", "group": "NH₃", "length_ang": 2.02, "bond_order": 0.4, "charge": -0.77, "hydrogen_bonds_accepted": 0, "angle_from_the_leaving_atom": 89}, {"atoms": "Si2–O3", "group": "OH", "length_ang": 1.71, "bond_order": 0.63, "charge": -0.95, "hydrogen_bonds_accepted": 0, "angle_from_the_leaving_atom": 174}, {"atoms": "Si2–Si4", "group": "SiH₃", "length_ang": 2.346, "bond_order": 0.87, "charge": 0.25, "angle_from_the_leaving_atom": 68}, {"atoms": "Si2–F6", "group": "F", "length_ang": 1.733, "bond_order": 0.48, "charge": -0.66, "hydrogen_bonds_accepted": 0, "angle_from_the_leaving_atom": 89}, {"atoms": "Si2–O9", "group": "OH", "length_ang": 1.704, "bond_order": 0.66, "charge": -0.94, "hydrogen_bonds_accepted": 0, "angle_from_the_leaving_atom": 81}]}, {"point": "intermediate 4", "what": "an intermediate with the bond broken and a new group on the centre", "molecules": "Si₂H₈NO₂F + H⁻ + 2 H₂O", "free_energy_at_25_C_kJ_per_mol": {"ωB97M-V": 30.7, "PBE0-D3(BJ)": 30.9, "r²SCAN-D4": 16.6, "LC-ωPBE-D3(BJ)": 39.5, "CCSD(T)": 41.9, "ωB97M-V in C-PCM": 25.4}, "energy_without_thermal_terms_by_ωB97M-V_kJ_per_mol": -38.9, "centre": "Si2", "centre's_charge": 1.54, "centre's_neighbours": [{"atoms": "Si2–H5", "group": "H, which leaves", "length_ang": 3.724, "bond_order": 0, "charge": -0.56}, {"atoms": "Si2–N1", "group": "NH₃", "length_ang": 2.008, "bond_order": 0.41, "charge": -0.78, "hydrogen_bonds_accepted": 0, "angle_from_the_leaving_atom": 59}, {"atoms": "Si2–O3", "group": "OH", "length_ang": 1.684, "bond_order": 0.7, "charge": -0.93, "hydrogen_bonds_accepted": 0, "angle_from_the_leaving_atom": 115}, {"atoms": "Si2–Si4", "group": "SiH₃", "length_ang": 2.357, "bond_order": 0.87, "charge": 0.25, "angle_from_the_leaving_atom": 113}, {"atoms": "Si2–F6", "group": "F", "length_ang": 1.735, "bond_order": 0.47, "charge": -0.66, "hydrogen_bonds_accepted": 0, "angle_from_the_leaving_atom": 124}, {"atoms": "Si2–O9", "group": "OH", "length_ang": 1.658, "bond_order": 0.75, "charge": -0.94, "hydrogen_bonds_accepted": 0, "angle_from_the_leaving_atom": 33}]}, {"point": "saddle 5", "what": "Between the two ends of its descents, H18 moves from O9 to H5.", "unstable_mode_per_cm": "1057i", "that_mode_mostly_changes": ["H5–H18", "O9–H18"], "free_energy_at_25_C_kJ_per_mol": {"ωB97M-V": 34.4, "PBE0-D3(BJ)": 34.4, "r²SCAN-D4": 15.0, "LC-ωPBE-D3(BJ)": 42.6, "CCSD(T)": 45.7, "ωB97M-V in C-PCM": 28.5}, "energy_without_thermal_terms_by_ωB97M-V_kJ_per_mol": -24.1, "centre": "Si2", "centre's_charge": 1.54, "centre's_neighbours": [{"atoms": "Si2–H5", "group": "H, which leaves", "length_ang": 3.516, "bond_order": 0, "charge": -0.51}, {"atoms": "Si2–N1", "group": "NH₃", "length_ang": 2.036, "bond_order": 0.39, "charge": -0.78, "hydrogen_bonds_accepted": 0, "angle_from_the_leaving_atom": 62}, {"atoms": "Si2–O3", "group": "OH", "length_ang": 1.687, "bond_order": 0.69, "charge": -0.93, "hydrogen_bonds_accepted": 0, "angle_from_the_leaving_atom": 121}, {"atoms": "Si2–Si4", "group": "SiH₃", "length_ang": 2.357, "bond_order": 0.86, "charge": 0.24, "angle_from_the_leaving_atom": 108}, {"atoms": "Si2–F6", "group": "F", "length_ang": 1.742, "bond_order": 0.47, "charge": -0.66, "hydrogen_bonds_accepted": 0, "angle_from_the_leaving_atom": 123}, {"atoms": "Si2–O9", "group": "OH", "length_ang": 1.64, "bond_order": 0.79, "charge": -0.96, "hydrogen_bonds_accepted": 1, "angle_from_the_leaving_atom": 30}], "other_changing_bonds": [{"atoms": "H5–H18", "length_ang": 1.11, "bond_order": 0.42}, {"atoms": "O9–H18", "length_ang": 1.152, "bond_order": 0.47}]}, {"point": "the products' complex", "molecules": "Si₂H₇NO₂F⁻ + H₂ + 2 H₂O", "free_energy_at_25_C_kJ_per_mol": {"ωB97M-V": -64.0, "PBE0-D3(BJ)": -52.5, "r²SCAN-D4": -73.8, "LC-ωPBE-D3(BJ)": -54.9, "CCSD(T)": -59.5, "ωB97M-V in C-PCM": -62.2}, "energy_without_thermal_terms_by_ωB97M-V_kJ_per_mol": -108.9, "centre": "Si2", "centre's_charge": 1.53, "centre's_neighbours": [{"atoms": "Si2–H5", "group": "H₂, which leaves", "length_ang": 4.115, "bond_order": 0, "charge": 0.01}, {"atoms": "Si2–N1", "group": "NH₃", "length_ang": 2.097, "bond_order": 0.34, "charge": -0.77, "hydrogen_bonds_accepted": 0}, {"atoms": "Si2–O3", "group": "OH", "length_ang": 1.695, "bond_order": 0.67, "charge": -0.93, "hydrogen_bonds_accepted": 0}, {"atoms": "Si2–Si4", "group": "SiH₃", "length_ang": 2.36, "bond_order": 0.84, "charge": 0.22}, {"atoms": "Si2–F6", "group": "F", "length_ang": 1.756, "bond_order": 0.45, "charge": -0.66, "hydrogen_bonds_accepted": 0}, {"atoms": "Si2–O9", "group": "O", "length_ang": 1.606, "bond_order": 0.92, "charge": -1.08, "hydrogen_bonds_accepted": 2}]}], "barrier": {"at_25_C_kJ_per_mol": {"ωB97M-V": 68.7, "PBE0-D3(BJ)": 70.6, "r²SCAN-D4": 67.6, "LC-ωPBE-D3(BJ)": 74.7, "CCSD(T)": 79.8, "ωB97M-V in C-PCM": 67.2}, "range_over_the_methods_kJ_per_mol": 12.6, "that_range_as_percent_of_ωB97M-V's_barrier": 18, "by_ωB97M-V_it_runs": "from the separate reactants to saddle 1", "its_parts_by_ωB97M-V_kJ_per_mol": {"energy_in_a_vacuum": -52.7, "the_continuum": 52.8, "zero_point_energy": 13.0, "thermal_enthalpy": -3.2, "minus_T_times_entropy": 58.8}, "the_same_rise_by_the_structures'_B3LYP-D4_kJ_per_mol": 75.6}, "rates": [{"celsius": 25, "barrier_by_ωB97M-V_kJ_per_mol": 68.7, "log10_of_the_rate_per_second_with_1_mol_per_L_of_etchant": {"ωB97M-V": 0.8, "PBE0-D3(BJ)": 0.4, "r²SCAN-D4": 0.9, "LC-ωPBE-D3(BJ)": -0.3, "CCSD(T)": -1.2, "ωB97M-V in C-PCM": 1.0}, "log10_of_the_dilute_rate_constant_from_the_separate_reactants_by_ωB97M-V_L_per_mol_s": 0.8}, {"celsius": 80, "barrier_by_ωB97M-V_kJ_per_mol": 79.3, "log10_of_the_rate_per_second_with_1_mol_per_L_of_etchant": {"ωB97M-V": 1.1, "PBE0-D3(BJ)": 0.9, "r²SCAN-D4": 1.3, "LC-ωPBE-D3(BJ)": 0.1, "CCSD(T)": -0.7, "ωB97M-V in C-PCM": 1.3}}], "another_path": {"mechanism": "associative: the centre takes a new group, and the bond breaks afterwards", "points": ["the reactants' complex", "saddle 1", "intermediate 1", {"point": "saddle 6", "what": "Between the two ends of its descents, Si2–H5 breaks, H12 moves from O3 to O8, H16 moves from O7 to H5 and H19 moves from O8 to O7.", "unstable_mode_per_cm": "695i", "that_mode_mostly_changes": ["O7–H16", "H5–H16"], "free_energy_at_25_C_kJ_per_mol": {"ωB97M-V": 86.5, "PBE0-D3(BJ)": 77.3, "r²SCAN-D4": 59.5, "LC-ωPBE-D3(BJ)": 94.9, "CCSD(T)": 94.6, "ωB97M-V in C-PCM": 79.3}, "energy_without_thermal_terms_by_ωB97M-V_kJ_per_mol": 23.1, "centre": "Si2", "centre's_charge": 1.46, "centre's_neighbours": [{"atoms": "Si2–H5", "group": "H₂, which leaves", "length_ang": 2.058, "bond_order": 0.2, "charge": -0.31}, {"atoms": "Si2–N1", "group": "NH₂", "length_ang": 1.735, "bond_order": 0.78, "charge": -1.03, "hydrogen_bonds_accepted": 1, "angle_from_the_leaving_atom": 83}, {"atoms": "Si2–O3", "group": "OH", "length_ang": 1.65, "bond_order": 0.75, "charge": -0.94, "hydrogen_bonds_accepted": 0, "angle_from_the_leaving_atom": 88}, {"atoms": "Si2–Si4", "group": "SiH₃", "length_ang": 2.334, "bond_order": 0.9, "charge": 0.29, "angle_from_the_leaving_atom": 73}, {"atoms": "Si2–F6", "group": "F", "length_ang": 1.673, "bond_order": 0.53, "charge": -0.63, "hydrogen_bonds_accepted": 0, "angle_from_the_leaving_atom": 175}], "other_changing_bonds": [{"atoms": "H5–H16", "length_ang": 0.975, "bond_order": 0.5}, {"atoms": "O7–H16", "length_ang": 1.295, "bond_order": 0.37}]}, "the products' complex"], "barrier_at_25_C_kJ_per_mol": {"ωB97M-V": 86.5, "PBE0-D3(BJ)": 77.3, "r²SCAN-D4": 67.6, "LC-ωPBE-D3(BJ)": 94.9, "CCSD(T)": 94.6, "ωB97M-V in C-PCM": 79.3}}, "other_minima": [{"point": "intermediate 5", "what": "an adduct", "molecules": "Si₂H₇NOF⁻ + 3 H₂O", "free_energy_at_25_C_kJ_per_mol": {"ωB97M-V": 8.8, "PBE0-D3(BJ)": 9.9, "r²SCAN-D4": 0.6, "LC-ωPBE-D3(BJ)": 14.0, "CCSD(T)": 12.4, "ωB97M-V in C-PCM": 8.9}, "energy_without_thermal_terms_by_ωB97M-V_kJ_per_mol": -51.1, "centre": "Si2", "centre's_charge": 1.24, "centre's_neighbours": [{"atoms": "Si2–H5", "group": "H, which leaves", "length_ang": 1.49, "bond_order": 0.84, "charge": -0.23}, {"atoms": "Si2–N1", "group": "NH₃", "length_ang": 2.238, "bond_order": 0.29, "charge": -0.78, "hydrogen_bonds_accepted": 0, "angle_from_the_leaving_atom": 81}, {"atoms": "Si2–O3", "group": "O", "length_ang": 1.617, "bond_order": 0.88, "charge": -1.03, "hydrogen_bonds_accepted": 3, "angle_from_the_leaving_atom": 120}, {"atoms": "Si2–Si4", "group": "SiH₃", "length_ang": 2.359, "bond_order": 0.9, "charge": 0.27, "angle_from_the_leaving_atom": 119}, {"atoms": "Si2–F6", "group": "F", "length_ang": 1.734, "bond_order": 0.46, "charge": -0.66, "hydrogen_bonds_accepted": 0, "angle_from_the_leaving_atom": 93}]}], "net_reaction": {"about": "That bond's reaction with the neutral reagent, between separate molecules in the continuum with no explicit water, each at 1 mol/L but for water, which is pure. Against eight measured equilibria, ωB97M-V's net reactions are 28 kJ/mol (109%) too favourable for the four in which HF replaces a borate's OH, and 6 (47%) off on average for the rest. Against the NBS tables (Wagman et al., J. Phys. Chem. Ref. Data 11, Suppl. 2, 1982), ωB97M-V in SMD hydrates a lone HF 14 kJ/mol (43%) too weakly, and a water 4 kJ/mol (16%) too strongly, which by itself makes the side with HF too high.", "smiles": "F + N[SiH](O)[SiH3] >> N[Si](O)(F)[SiH3] + [H][H]", "free_energy_at_25_C_kJ_per_mol": {"ωB97M-V": -125.7, "PBE0-D3(BJ)": -115.9, "r²SCAN-D4": -132.7, "LC-ωPBE-D3(BJ)": -120.7, "CCSD(T)": -123.8, "ωB97M-V in C-PCM": -130.3}, "energy_without_thermal_terms_by_ωB97M-V_kJ_per_mol": -120.5}, "other_saddles_or_held_points": {"about": "These are the structures' own B3LYP-D4 energies, with no thermal terms, above the reactants' complex. None is on the paths above.", "list": [{"between": ["the reactants' complex", "intermediate 5"], "is_a_saddle": false, "energy_kJ_per_mol": 52.3, "changing_bonds_ang": ["Si–F 3.28"]}, {"between": ["intermediate 1", "a side reaction's product"], "is_a_saddle": true, "energy_kJ_per_mol": 54.5, "changing_bonds_ang": ["N–Si 1.93", "N–H 1.28", "O–H 1.73", "O–H 1.24"]}, {"between": ["the reactants' complex", "an adduct"], "is_a_saddle": true, "energy_kJ_per_mol": 62.8, "changing_bonds_ang": ["Si–O 2.11", "F–H 1.17", "O–H 1.18"]}, {"between": ["an adduct", "an adduct"], "is_a_saddle": true, "energy_kJ_per_mol": 75.1, "changing_bonds_ang": ["N–H 1.42", "F–H 1.15", "O–H 1.12", "O–H 1.20"]}, {"between": ["the reactants' complex", "intermediate 2"], "is_a_saddle": true, "energy_kJ_per_mol": 76.4, "changing_bonds_ang": ["Si–F 2.15", "O–H 1.46", "O–H 1.06"]}]}, "starts_in_the_search": 8327, "series": ["Si(SiH₃)(OH)R–H, in which what changes is the group R on the centre", "Si(SiH₃)(NH₂)(OH)–H with each etchant"], "structures_ang": {"the separate cluster": ["N -0.739 -1.439 0.769", "Si -0.156 -0.535 -0.562", "O -1.309 0.124 -1.582", "Si 1.218 1.164 0.304", "H -1.067 -0.982 1.619", "H -1.198 -2.340 0.639", "H 0.556 -1.468 -1.465", "H -1.874 0.830 -1.233", "H 2.437 0.593 0.938", "H 0.485 1.947 1.337", "H 1.648 2.105 -0.766"], "the reactants' complex": ["N -1.462 -0.631 1.224", "Si -1.552 -1.040 -0.469", "O -0.203 -1.840 -0.944", "Si -1.931 0.970 -1.637", "H -2.657 -1.996 -0.764", "F 2.093 -0.827 -1.033", "O 2.640 -1.303 1.533", "O 1.995 1.676 -0.389", "O 0.841 0.862 2.028", "H -1.417 -1.420 1.874", "H 0.045 0.356 1.725", "H 0.710 -1.396 -0.974", "H -3.164 1.645 -1.141", "H -0.801 1.927 -1.492", "H -2.115 0.698 -3.089", "H 2.506 -1.200 0.558", "H 2.065 -0.597 1.896", "H 2.031 0.728 -0.708", "H 1.348 2.111 -0.963", "H -2.178 0.017 1.561", "H 1.206 1.257 1.204"], "saddle 1": ["N -0.892 0.129 -1.535", "Si -1.365 -0.664 -0.056", "O -2.858 -1.418 -0.010", "Si -0.926 0.679 1.803", "H -0.455 -1.855 -0.040", "F -3.055 1.106 -0.014", "O 2.310 -2.331 -0.396", "O 2.847 0.160 0.702", "O 1.426 1.633 -1.104", "H -0.672 -0.483 -2.323", "H -1.540 0.857 -1.839", "H -3.485 -0.661 0.019", "H 0.304 0.236 2.538", "H -2.028 0.626 2.802", "H -0.683 2.099 1.439", "H 1.340 -2.367 -0.380", "H 2.517 -1.458 0.015", "H 2.339 0.734 0.073", "H 2.364 0.223 1.541", "H 0.608 1.087 -1.289", "H 1.903 1.668 -1.947"], "intermediate 1": ["N -0.338 -0.952 0.617", "Si -0.576 0.315 -0.594", "O -1.094 1.543 0.600", "Si -2.551 0.351 -1.884", "H 0.575 1.195 -0.937", "F 0.103 -0.854 -1.845", "O 2.751 -1.326 -1.281", "O 2.257 -0.554 1.451", "O 1.018 1.920 2.350", "H -0.900 -0.873 1.465", "H -0.378 -1.911 0.275", "H -1.926 1.350 1.058", "H -2.963 -1.004 -2.357", "H -3.733 0.920 -1.166", "H -2.390 1.181 -3.118", "H 1.817 -1.187 -1.552", "H 2.747 -1.091 -0.330", "H 2.492 -1.199 2.135", "H 1.304 -0.767 1.199", "H 0.232 1.820 1.757", "H 1.554 1.125 2.157"], "saddle 2": ["N -0.232 -0.899 0.584", "Si -0.553 0.432 -0.653", "O -1.063 1.576 0.595", "Si -2.579 0.298 -1.842", "H 0.588 1.323 -0.969", "F 0.134 -0.717 -1.877", "O 2.808 -1.265 -1.108", "O 2.167 -0.561 1.415", "O 1.161 1.778 2.350", "H -0.857 -0.854 1.394", "H -0.305 -1.839 0.185", "H -1.897 1.381 1.048", "H -2.967 -1.117 -2.104", "H -3.729 0.949 -1.151", "H -2.446 0.958 -3.174", "H 1.931 -1.125 -1.513", "H 2.658 -1.029 -0.148", "H 2.385 -1.218 2.091", "H 0.846 -0.794 0.997", "H 0.344 1.794 1.804", "H 1.605 0.929 2.076"], "intermediate 2": ["N -0.615 -0.763 -0.672", "Si 1.208 -1.218 0.208", "O 1.700 0.358 0.085", "Si 0.097 -1.933 2.164", "H 1.378 -2.131 -0.956", "F 2.721 -1.729 0.891", "O -1.744 1.617 0.955", "O -0.063 1.150 -3.044", "O 0.137 2.263 -0.708", "H -1.169 -1.612 -0.810", "H -0.488 -0.330 -1.598", "H 1.076 1.101 -0.229", "H 0.286 -3.396 2.396", "H 0.665 -1.243 3.359", "H -1.374 -1.687 2.183", "H -1.319 1.457 1.810", "H -0.999 1.950 0.347", "H -0.883 1.456 -3.456", "H 0.009 1.672 -2.173", "H -1.187 -0.108 -0.120", "H 0.565 3.128 -0.632"], "saddle 3": ["N 0.236 1.383 -1.171", "Si 0.821 0.615 0.629", "O 1.699 2.075 0.855", "Si -1.330 0.974 1.505", "H 1.714 -0.259 -0.167", "F 1.350 -0.109 2.122", "O 1.420 -3.158 -0.189", "O -0.507 -1.434 -0.004", "O -1.617 -0.739 -2.195", "H -0.257 2.278 -1.105", "H -0.384 0.728 -1.673", "H 2.144 2.107 1.713", "H -1.418 2.214 2.348", "H -2.385 1.151 0.462", "H -1.802 -0.126 2.396", "H 2.226 -2.625 -0.130", "H -1.276 -1.331 -2.881", "H -1.208 -1.082 -1.311", "H -1.143 -1.728 0.664", "H 0.662 -2.478 -0.103", "H 1.055 1.542 -1.765"], "intermediate 3": ["N 0.407 -1.636 0.727", "Si 0.958 0.235 0.088", "O 0.066 -0.082 -1.414", "Si 1.758 2.392 -0.695", "H 1.683 0.326 1.435", "F 2.366 -0.585 -0.606", "O -2.831 -0.525 1.120", "O -2.298 -1.421 -1.507", "O -0.572 0.853 0.783", "H 0.140 -1.621 1.714", "H -0.381 -2.033 0.209", "H 0.667 -0.424 -2.089", "H 0.699 3.430 -0.967", "H 2.691 3.118 0.243", "H 2.539 2.380 -1.986", "H -2.649 -1.208 1.782", "H -1.431 -0.939 -1.529", "H -0.399 1.266 1.641", "H -2.630 -1.217 -0.607", "H -1.971 -0.022 1.024", "H 1.189 -2.288 0.635"], "saddle 4": ["N 0.684 -0.400 -1.703", "Si 0.429 1.029 -0.299", "O 1.041 2.133 -1.454", "Si -1.896 0.902 -0.583", "H -0.499 -0.501 1.045", "F 0.229 2.210 0.953", "O 0.839 -0.327 3.078", "O -0.179 -2.735 0.101", "O 1.846 0.400 0.408", "H 0.154 -0.235 -2.563", "H 1.671 -0.467 -1.969", "H 1.046 3.043 -1.129", "H -2.637 1.191 0.678", "H -2.335 -0.451 -1.044", "H -2.501 1.844 -1.598", "H 1.127 -1.223 3.311", "H 0.213 -0.461 2.290", "H 1.769 0.278 1.369", "H -0.344 -1.842 0.552", "H -1.066 -3.065 -0.107", "H 0.408 -1.321 -1.337"], "intermediate 4": ["N -0.525 0.890 0.310", "Si -1.009 -1.013 -0.110", "O -2.501 -0.371 -0.555", "Si -0.617 -1.686 2.115", "H 1.940 0.610 -1.703", "F -1.536 -2.630 -0.455", "O 2.482 0.875 0.714", "O 0.170 2.248 -2.339", "O 0.203 -1.126 -1.235", "H -0.545 1.486 -0.531", "H 0.430 0.970 0.690", "H -3.135 -1.050 -0.830", "H -0.116 -0.607 3.017", "H 0.389 -2.786 2.163", "H -1.861 -2.221 2.740", "H 2.724 -0.009 1.030", "H 2.325 0.753 -0.276", "H 0.871 -0.389 -1.386", "H 0.928 1.619 -2.121", "H 0.551 3.133 -2.233", "H -1.167 1.302 0.992"], "saddle 5": ["N -1.013 1.460 0.525", "Si -0.981 -0.555 0.242", "O -2.653 -0.432 0.429", "Si 0.406 -0.844 2.126", "H 0.719 1.457 -2.087", "F -1.071 -2.290 0.112", "O 0.899 -2.415 -2.479", "O 1.916 2.237 -0.028", "O -0.319 -0.366 -1.246", "H -1.547 1.932 -0.211", "H -0.066 1.863 0.511", "H -3.094 -1.293 0.406", "H 0.825 0.418 2.805", "H 1.660 -1.557 1.746", "H -0.257 -1.684 3.167", "H 0.440 -1.661 -2.012", "H 1.426 -1.988 -3.170", "H 0.190 0.588 -1.643", "H 1.510 1.917 -0.886", "H 2.456 1.492 0.277", "H -1.445 1.722 1.416"], "the products' complex": ["N 0.708 -0.438 -1.707", "Si 0.114 1.094 -0.405", "O 0.917 2.072 -1.533", "Si -2.145 0.563 -0.834", "H -1.221 -2.662 0.618", "F -0.462 2.506 0.468", "O 0.166 0.854 3.248", "O 2.293 -1.787 0.887", "O 0.921 0.407 0.802", "H 1.730 -0.481 -1.754", "H 0.391 -1.355 -1.381", "H 0.828 3.012 -1.321", "H -2.379 -0.679 -1.631", "H -2.834 1.660 -1.579", "H -2.912 0.389 0.435", "H 0.379 0.033 3.713", "H -0.704 -2.117 0.743", "H 0.453 0.689 2.285", "H 1.650 -2.504 0.790", "H 1.738 -0.935 0.823", "H 0.371 -0.323 -2.667"], "saddle 6": ["N 0.720 1.852 0.296", "Si -0.127 1.055 -0.992", "O 0.570 -0.296 -1.632", "Si -2.457 1.151 -1.096", "H -0.839 -0.109 0.549", "F 0.343 2.091 -2.220", "O 0.448 -1.560 1.726", "O 0.406 -2.814 -0.570", "O 2.676 -0.035 1.341", "H 1.027 2.806 0.104", "H 0.322 1.799 1.231", "H 0.465 -1.185 -1.214", "H -2.991 1.690 0.185", "H -3.016 2.001 -2.192", "H -3.015 -0.217 -1.278", "H -0.299 -0.717 1.087", "H -0.054 -1.808 2.517", "H 1.254 -3.258 -0.722", "H 0.441 -2.486 0.379", "H 1.947 -0.652 1.601", "H 2.176 0.689 0.900"], "intermediate 5": ["N 0.270 -1.807 -0.899", "Si 1.164 -0.044 0.150", "O -0.248 0.153 0.913", "Si 1.455 0.901 -1.991", "H 2.112 -1.098 0.609", "F 2.083 1.221 0.898", "O -1.336 -1.888 2.167", "O -2.320 0.538 -0.676", "O -0.705 2.200 2.483", "H -0.008 -2.488 -0.187", "H 0.904 -2.289 -1.543", "H -0.574 -1.570 -1.425", "H 2.852 0.708 -2.488", "H 1.224 2.375 -1.973", "H 0.560 0.341 -3.045", "H -2.064 -2.178 1.598", "H -0.920 -1.114 1.673", "H -1.528 0.407 -0.068", "H -2.545 1.475 -0.590", "H 0.103 2.731 2.519", "H -0.477 1.426 1.874"]}, "run_times": ["search by a learned potential (OrbMol-v2) plus a model of solvation, 4 runs (10 to 21 atoms): 76 to 1,154 s each on 16 vCPUs (AMD EPYC, Intel Xeon).", "convergence of saddles, with the descents to their ends, by B3LYP-D4 in C-PCM water, in PySCF, 12 runs (21 atoms): 99 to 657 s each on 8 vCPUs (AMD EPYC, Intel Xeon).", "relaxation of the lowest candidates by B3LYP-D4 in C-PCM water, in PySCF, 8 runs (21 atoms): 173 to 313 s each on 8 vCPUs (AMD EPYC, Intel Xeon).", "vibrations by B3LYP-D4 in C-PCM water, in PySCF, 13 runs (21 atoms): 278 to 455 s each on 16 vCPUs (AMD EPYC, Intel Xeon).", "relaxation of the lowest candidates by B3LYP-D4 in C-PCM water, in PySCF, 5 runs (2 to 11 atoms): 12 to 149 s each on 4 vCPUs (AMD EPYC, Intel Xeon).", "vibrations by B3LYP-D4 in C-PCM water, in PySCF, 5 runs (2 to 11 atoms): 4 to 168 s each on 4 vCPUs (AMD EPYC, Intel Xeon).", "search by a learned potential (OrbMol-v2) plus a model of solvation, 2 runs (2 atoms): 11 to 13 s each on 4 vCPUs (AMD EPYC).", "def2-TZVPD single points in PySCF, in four functionals in SMD water, and in ωB97M-V also in C-PCM and a vacuum, 18 runs (2 to 21 atoms): 5 to 493 s each on 4 vCPUs (AMD EPYC, Intel Xeon)."]}